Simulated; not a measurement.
{"formula": "Y4CuO7", "space_group": "C2/m", "property": "electronic permittivity and Born charges", "method": {"name": "HSE06 perturbation theory, with the ions held, on the structure from r²SCAN, in its magnetic order and averaged over that order's domains", "program": "dft", "known_error": "In our tests of HSE06 on 15 magnetic insulators, beside four in which it gave no value or didn't finish, the electronic permittivity was typically 6% from the measured one, and no crystal's mean error was much over 10%, except in two compounds of Eu, whose values were 20 and 51% too high."}, "notes": ["The indices and the reflectance, at normal incidence, hold well below the gap and above the vibrations, and the polarisability is by Clausius and Mossotti's relation. A single permittivity is a mean over directions, and the single index and the reflectance follow from the mean electronic permittivity. The principal indices are listed lowest first, and the birefringence is their spread.", "Tensors have x along a and y in the plane of a and b, and a Born tensor is that of the atom at its site's listed position, with a row for each direction of the field. An element's sites are numbered in the structure's order.", "The structure's stability wasn't tested in HSE06.", "The remaining notes are on the crystal's structure and ground state.", "r²SCAN can choose the wrong magnetic order, or give one to a crystal that really has none."], "caution": "Some of these results are doubtful; see the notes after them.", "structure": {"cell": {"a": 12.511, "b": 3.842, "c": 8.905, "beta": 133.77}, "sites": [["Y", "4i", 0.2531, 0, 0.8446], ["Y", "4i", 0.4134, 0, 0.6044], ["Cu", "2a", 0, 0, 0], ["O", "2b", 0, 0.5, 0], ["O", "4i", 0.0899, 0, 0.8917], ["O", "4i", 0.2056, 0, 0.5575], ["O", "4i", 0.3664, 0, 0.3026]], "relaxed_in": "r²SCAN", "starting_structure": "a calculated one from the Alexandria database"}, "values": {"electronic_permittivity": 4.21, "refractive_index": 2.05, "principal_refractive_indices": [1.944, 2.066, 2.138], "birefringence": 0.195, "reflectance_below_the_gap": 0.119, "electronic_polarisability_Å3_per_formula_unit": 19.1, "electronic_permittivity_tensor": [[4.23, 0, -0.13], [0, 4.57, 0], [-0.13, 0, 3.82]], "born_charges_e": [{"site": "Y1", "mean": 3.75, "tensor": [[3.84, 0, 0], [0, 3.97, 0], [-0.13, 0, 3.45]]}, {"site": "Y2", "mean": 3.78, "tensor": [[3.9, 0, -0.03], [0, 3.74, 0], [0.07, 0, 3.69]]}, {"site": "Cu", "mean": 1.7, "tensor": [[1.94, 0, -0.55], [0, 2.39, 0], [-0.48, 0, 0.78]]}, {"site": "O1", "mean": -2.18, "tensor": [[-2.14, 0, -0.27], [0, -2.81, 0], [-0.28, 0, -1.59]]}, {"site": "O2", "mean": -2.31, "tensor": [[-2.71, 0, 0.19], [0, -2.2, 0], [0.25, 0, -2.01]]}, {"site": "O3", "mean": -2.46, "tensor": [[-2.39, 0, 0.24], [0, -2.62, 0], [0.23, 0, -2.38]]}, {"site": "O4", "mean": -2.52, "tensor": [[-2.55, 0, 0.01], [0, -2.68, 0], [-0.04, 0, -2.34]]}]}, "ground_state": {"method": "r²SCAN", "program": "dft", "energy_above_hull_meV_per_atom": 59, "magnetic_order": "antiferromagnetic"}, "notes_on_the_results": {"notes": ["Where the gap without exact exchange is narrow or closed, as it is here, HSE06's electronic permittivity can be far off.", "The remaining notes are on the crystal's structure and ground state.", "Without a U, the gap in r²SCAN of a compound with moments on an open d shell can be several times too narrow."]}, "run_times": {"this_property": ["HSE06 single point (24 atoms, 36 k-points, spin-polarised): 90 s on 16 vCPUs (AMD EPYC).", "HSE06 DFPT permittivity and Born charges with their ground state (24 atoms, 36 k-points, spin-polarised): 46 min on 32 vCPUs (AMD EPYC).", "Together these used 25 vCPU-hours."]}}